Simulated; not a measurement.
{"formula": "C7H6N2S", "space_group": "P2_1/m", "property": "Bader charges", "method": {"name": "r²SCAN+rVV10, with Bader's analysis of the density", "program": "our DFT code", "known_error": "In our tests on over 100 crystals, our DFT code's and VASP's mean charges of an element differed by 0.01 e in the median, and by about 0.3 e at most, in perchlorates, where our DFT code's match a calculation with all the electrons."}, "notes": ["Sites are numbered by element in the order of the structure's list, and are given only where an element's atoms differ by 0.05 e or more.", "A Bader charge is not an oxidation state: in a salt it's usually smaller, and in an alloy it also counts how the atoms share the space.", "Our own script averages the atoms' charges, and gives any maximum of the density on a bond between two like atoms of a non-metal or metalloid to those atoms.", "The remaining notes are on the crystal's structure and ground state.", "In a crystal of molecules, the gap in r²SCAN+rVV10 was typically 35 to 45% narrower than by G₀W₀ in our tests."], "values": {"mean_charges_e": {"C": 0.21, "H": 0.21, "N": -1.33, "S": -0.08}, "charges_of_unlike_sites_e": {"C1": 0.74, "C2": -0.03, "C3": 0.01, "C4": 0.4, "H1": 0.05, "H2": 0.49, "H3": 0.08}, "mean_basin_volumes_Å3": {"C": 10.1, "H": 5.5, "N": 13.6, "S": 31.6}}, "structure": {"cell": {"a": 4.79, "b": 8.565, "c": 8.032, "beta": 92.68}, "sites": [["C", "2e", 0.1696, 0.25, 0.4717], ["C", "4f", 0.2123, 0.6685, 0.9328], ["C", "4f", 0.3713, 0.5829, 0.8243], ["C", "4f", 0.4661, 0.1681, 0.2811], ["H", "4f", 0.0871, 0.6086, 1.0216], ["H", "4f", 0.22, 0.0103, 0.4188], ["H", "4f", 0.3696, 0.0435, 0.8232], ["N", "4f", 0.2845, 0.1228, 0.4008], ["S", "2e", 0.9333, 0.25, 0.6209]], "relaxed_in": "r²SCAN+rVV10", "starting_structure": "a measured one from the Crystallography Open Database"}, "ground_state": {"method": "r²SCAN+rVV10", "program": "our DFT code", "energy_above_hull_meV_per_atom": 147, "magnetic_order": "none"}, "notes_on_the_results": {"notes": ["The remaining notes are on the crystal's structure and ground state.", "Its volume ends 6% smaller than in the measured structure from which it began. The calculation leaves out thermal and zero-point expansion."]}, "run_times": {"this_property": ["Our DFT code, r²SCAN+rVV10 single point with Bader charges (32 atoms, 120 k-points): 13 s on 16 vCPUs (AMD EPYC)."]}}